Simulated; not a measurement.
{"formula": "SrNi4Ga8", "space_group": "I4/mmm", "property": "orbital make-up of the electronic states", "method": {"name": "r²SCAN, with Löwdin's projections of the states", "program": "our DFT code", "known_error": "In our tests on 61 crystals, our DFT code and VASP agreed within 0.05 eV on a centre and 1 point on a share nine times in ten, but another choice of orbitals often changes a share by 10 to 60% of itself, and typically moves a centre by 0.1 eV, or by 0.3 for an early metal's d and 0.7 for a metal's p."}, "notes": ["Our DFT code projects the states on free atoms' orbitals, made orthogonal by Löwdin's method, and our own script averages over energy, so counts and shares are approximate.", "A shell's centre is the mean energy of the middle 80% of its filled states, over all its element's atoms, and its marks are the means around their 10% and 90% points. Its count includes its share of the bonds, so a formally empty shell has one too.", "Energies are from the Fermi level, and states are counted down to −12 eV, or −17 for Ga 4s and Ga 4p. A shell may have gaps between its marks, so its centre is a mean and needn't be a level. Weight in a distant band can pull a mark far out, and the centre too.", "Densities of states are of both spins, and are converged to about 5%, except beside narrow peaks and in dips. Those at the Fermi level are averaged over about 0.1 eV, so beside a steep edge they take in its tail.", "The rest of the states lies in shells that aren't named, such as most elements' outer s, or in no orbital, as between the atoms. Most metals' empty p shells aren't projected on, so their neighbours' counts and shares take in part of that weight.", "The empty d shell of Sr is projected on for the shares, and not for the counts.", "The d shell of Sr is wide enough to take in part of the neighbours' states, so its weight at the Fermi level can be too high."], "values": {"filled_shells": {"Ni 3d": {"electrons_per_atom": 8.9, "centre_eV": -2.08, "lower_mark_eV": -3.6, "upper_mark_eV": -1.0}, "Ga 4s": {"electrons_per_atom": 1.1, "centre_eV": -6.88, "lower_mark_eV": -10.7, "upper_mark_eV": -2.6}, "Ga 4p": {"electrons_per_atom": 2.3, "centre_eV": -4.13, "lower_mark_eV": -9.1, "upper_mark_eV": -0.9}}, "states_at_the_fermi_level_per_eV_per_atom": 0.33, "mean_states_per_eV_per_atom_in_ranges_from_the_fermi_level": {"−1.5 to 0 eV": 0.72, "−0.3 to 0 eV": 0.39, "0 to 0.3 eV": 0.31, "0 to 1.5 eV": 0.29}, "shares_at_the_fermi_level_percent": {"Ni 3d": 47, "Ga 4p": 33, "Ga 4s": 8, "Sr 4d": 8, "the rest": 5}, "states_at_the_fermi_level_per_eV_per_atom_of_its_element": {"Sr 4d": 0.33, "Ni 3d": 0.5, "Ga 4s": 0.043, "Ga 4p": 0.17}}, "structure": {"cell": {"a": 8.619, "c": 5.124}, "sites": [["Sr", "2a", 0, 0, 0], ["Ni", "8f", 0.25, 0.25, 0.25], ["Ga", "8i", 0.3456, 0, 0], ["Ga", "8j", 0.2721, 0.5, 0]], "relaxed_in": "r²SCAN", "starting_structure": "a calculated one from the Alexandria database"}, "ground_state": {"method": "r²SCAN", "program": "our DFT code", "energy_above_hull_meV_per_atom": 114, "magnetic_order": "none"}, "notes_on_the_results": {"notes": ["Within 1.5 eV of the Fermi level the density of states, per eV and atom and averaged over about 0.1 eV, is highest (1.72) at −1.30 eV. It stays above half of that from −2.88 to −1.07 eV, which reaches beyond those 1.5 eV. Within 1.5 eV of the Fermi level it is lowest (0.26) at +1.45 eV."]}, "run_times": {"this_property": ["Our DFT code, r²SCAN single point with density of states, 2 runs (13 atoms, 8×8×8 k-mesh, 15×15×15 k-mesh for the density of states): 53 to 72 s each on 16 vCPUs (Intel Xeon).", "Of these, the runs added for the analysis of the shells (methods run: r²SCAN) used 19 vCPU-minutes.", "Of these, the runs added for the analysis of the Fermi level (methods run: r²SCAN) used 14 vCPU-minutes.", "A calculation may also rest on runs that weren't added for it."]}}